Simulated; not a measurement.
{"formula": "C28H16Cu2FeN12", "space_group": "P-1", "property": "effective masses", "method": {"name": "r²SCAN+rVV10 without spin–orbit coupling or phonons, as the bare bands' conductivity masses, averaged over each edge's carriers at 300 K", "program": "The DFT code and BoltzTraP2 26.3.1"}, "notes": ["A carrier's mass is the harmonic mean over directions.", "The distance to the next band is the least at one k-point, among the states within 0.1 eV of the edge.", "A density-of-states mass gives the effective density of states at 300 K, and can lie under the conductivity mass where a band isn't parabolic.", "Values are capped at 50 mₑ. A heavier mass is only rough, and the interpolation's noise can make it far too light.", "Coordinates of k are in the reciprocal axes of the conventional cell.", "The remaining notes are on the crystal's structure and ground state.", "The gap in r²SCAN+rVV10 is typically 20 to 30% too narrow, by our tests."], "caution": "Some of these results are doubtful; see the notes after them.", "values": {"electron_mass_mₑ": 10, "electron_masses_by_direction_mₑ": {"at 11° from the normal to the ab plane": 4.4, "at 11° from a": 26, "at 10° from the normal to the ac plane": "over 50"}, "electron_mass_within_layers_mₑ": 31, "electron_density_of_states_mass_mₑ": 10, "effective_density_of_conduction_states_at_300_K_per_cm3": 8.2e+20, "conduction_bottom_at": "zone-boundary point k = (0.5, 0.5, 0)", "distance_to_the_next_conduction_band_eV": 0.0, "hole_mass_mₑ": 10, "hole_masses_by_direction_mₑ": {"at 9° from [1−10]": 6.2, "at 17° from [110]": 7.8, "normal to the ab plane": "over 50"}, "hole_mass_within_layers_mₑ": 6.9, "hole_density_of_states_mass_mₑ": 9.1, "effective_density_of_valence_states_at_300_K_per_cm3": 6.9e+20, "valence_top_at": "zone-boundary point k = (0.5, 0, 0)", "distance_to_the_next_valence_band_eV": 0.11}, "structure": {"cell": {"a": 6.69, "b": 7.605, "c": 13.37, "alpha": 75.41, "beta": 84.65, "gamma": 80.38}, "sites": [["Fe", "1a", 0, 0, 0], ["Cu", "2i", 0.4348, 0.398, 0.082], ["C", "2i", 0.0087, 0.8386, 0.2177], ["C", "2i", 0.0361, 0.6034, 0.7638], ["C", "2i", 0.0604, 0.2433, 0.6825], ["C", "2i", 0.0617, 0.7098, 0.6646], ["C", "2i", 0.0892, 0.6588, 0.3881], ["C", "2i", 0.1902, 0.5702, 0.8314], ["C", "2i", 0.2449, 0.7796, 0.6368], ["C", "2i", 0.2688, 0.242, 0.6592], ["C", "2i", 0.2742, 0.8943, 0.5364], ["C", "2i", 0.275, 0.2205, 0.0748], ["C", "2i", 0.3149, 0.651, 0.0364], ["C", "2i", 0.3172, 0.0879, 0.8375], ["C", "2i", 0.3939, 0.7401, 0.7091], ["C", "2i", 0.3969, 0.1599, 0.7389], ["N", "2i", 0.1166, 0.0879, 0.8591], ["N", "2i", 0.1721, 0.1294, 0.0511], ["N", "2i", 0.1988, 0.7872, 0.0223], ["N", "2i", 0.2175, 0.5731, 0.4399], ["N", "2i", 0.2918, 0.9892, 0.4547], ["N", "2i", 0.3662, 0.6381, 0.8052], ["H", "2i", 0.0557, 0.259, 0.3902], ["H", "2i", 0.1034, 0.4526, 0.2094], ["H", "2i", 0.1686, 0.8395, 0.1974], ["H", "2i", 0.1736, 0.4882, 0.9099], ["H", "2i", 0.3256, 0.3065, 0.5825], ["H", "2i", 0.4137, 0.0283, 0.9017], ["H", "2i", 0.4405, 0.8478, 0.2754], ["H", "2i", 0.4641, 0.2055, 0.3108]], "relaxed_in": "r²SCAN+rVV10", "starting_structure": "a measured one from the Crystallography Open Database"}, "ground_state": {"method": "r²SCAN+rVV10", "program": "dft", "energy_above_hull_meV_per_atom": 283, "magnetic_order": "none"}, "notes_on_the_results": {"notes": ["Electrons, whose edge lies at the zone-boundary point k = (0.5, 0.5, 0): 4.38 mₑ at 11° from the normal to the ab plane, 25.9 at 11° from a and 52 at 10° from the normal to the ac plane, with a harmonic mean of 10.5. Within the layers the mass runs from 24.8 mₑ along a to 40.4 at 8° from b, with a harmonic mean of 30.7. Their density-of-states mass, with all bands and valleys, is 10.3 mₑ. At the edge's own wavevector, the next band lies 0.11 eV higher. Among the states within 0.1 eV of the edge, that vertical distance falls to zero.", "Holes, whose edge lies at the zone-boundary point k = (0.5, 0, 0): 6.22 mₑ at 9° from [1−10], 7.75 at 17° from [110] and 15000 normal to the ab plane, with a harmonic mean of 10.3. Within the layers the mass runs from 6.22 mₑ at 9° from [1−10] to 7.75 at 17° from [110], with a harmonic mean of 6.90. Their density-of-states mass, with all bands and valleys, is 9.13 mₑ. At the edge's own wavevector, the next band lies 0.14 eV lower. Among the states within 0.1 eV of the edge, that vertical distance falls to about 0.11 eV.", "HSE06 puts the valence top at zone-boundary point k = (0, 0.5, 0.5), so the holes' masses may differ from these.", "The gap of these bands, 1.48 eV, is well under HSE06's with spin–orbit coupling, 2.71, but HSE06 can overstate the gaps of such compounds, so either may be the nearer.", "The remaining notes are on the crystal's structure and ground state.", "Its volume ends 6% smaller than in the measured structure from which it began. The calculation leaves out thermal and zero-point expansion."], "on_the_method": {"known_error": "We have no test on bands as narrow as its electrons' and holes', whose masses depend strongly on the functional, and whose real carriers often hop as small polarons."}}, "run_times": {"this_property": ["r²SCAN+rVV10 single point with band energies, 5 runs (59 atoms, 18 k-points): from 11 s (bands at 14 k-points) to 2.0 min (bands at 320 k-points) on 16 vCPUs (AMD EPYC), summing to 4.4 min.", "BoltzTraP2, band interpolation and Boltzmann transport (59 atoms, 10 bands, 319 irreducible k-points): 6 s on 4 vCPUs (AMD EPYC).", "Together these used 71 vCPU-minutes."]}}